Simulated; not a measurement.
{"formula": "RbNdGeS4", "space_group": "P2_1/m", "property": "relaxed structure and formation energy", "method": {"name": "r²SCAN+rVV10", "program": "our DFT code"}, "notes": ["A learned potential took the relaxation's first steps, and DFT finished it. No distortion of lower symmetry was looked for, except any that an order of spins or orbitals brings, so the crystal may be unstable against one.", "The hull is built from a list of measured and predicted phases of these elements, in the same method. Most of those were relaxed by a learned potential and then loosely by DFT, which in a few left the potential's cell as it was.", "A label such as S1 counts that element's sites, in the structure's order.", "The formation energy is relative to bcc Rb, double hcp Nd, diamond Ge and orthorhombic S₈.", "Our list of phases has no other structure of this formula, so none was compared.", "Nd is calculated as trivalent, with its 4f electrons held in the core, so their moment and levels are left out. Its PAW file is pslibrary's, regenerated with an added f projector that was set by agreement with VASP.", "Holding 4f in the core leaves false steps in formation energy from one lanthanide to the next. The energy above the hull mostly cancels these steps. A frozen 4f shell overstates the lanthanides' contraction. In our r²SCAN tests against measured cells, insulators' volumes were typically 2% too large with Pr or Nd and 1 to 2% too small with Dy to Tm, against 0.5% too large with Y, La or Lu.", "The gap in r²SCAN+rVV10 is usually too narrow, but the 4f levels that are left out, above all Pr's and Tb's, can really lie inside a wide gap, and make the real one narrower still."], "structure": {"cell": {"a": 6.56, "b": 6.664, "c": 8.947, "beta": 108.23}, "sites": [["Rb", "2e", 0.2338, 0.25, 0.4367], ["Nd", "2e", 0.2693, 0.25, 0.9482], ["Ge", "2e", 0.7148, 0.25, 0.8207], ["S", "2e", 0.9146, 0.25, 0.071], ["S", "2e", 0.9112, 0.25, 0.664], ["S", "4f", 0.4907, 0.5068, 0.7848]], "relaxed_in": "r²SCAN+rVV10", "before_relaxation": {"source": "a calculated one from the Alexandria database", "space_group": "P2_1/m", "cell": {"a": 6.657, "b": 6.762, "c": 9.18, "beta": 107.41}, "sites": [["Rb", "2e", 0.2314, 0.25, 0.4355], ["Nd", "2e", 0.2716, 0.25, 0.9493], ["Ge", "2e", 0.7216, 0.25, 0.8277], ["S", "2e", 0.9199, 0.25, 0.0705], ["S", "2e", 0.9203, 0.25, 0.6742], ["S", "4f", 0.4977, 0.5049, 0.7924]]}}, "values": {"formation_energy_eV_per_atom": -1.486, "energy_above_hull_meV_per_atom": 0, "band_gap_eV": 2.51, "gap_is_direct": false, "least_direct_gap_eV": 2.68, "density_g_per_cm3": 3.85, "volume_Å3_per_atom": 26.54, "magnetic_order_without_4f_moments": "none", "dimensions_of_bonding": 3, "is_polar": false, "nearest_neighbours_Å": {"Ge–S": 2.18, "Nd–S": 2.87, "Rb–S": 3.29}, "neighbours": {"Rb": "8 S at 3.29 to 3.50 Å", "Nd": "8 S (6 at 2.87 to 2.92 and 2 at 3.53 Å) and 2 Ge at 3.45 Å [1 more S at 4.03 Å]", "Ge": "4 S (1 at 2.18 and 3 at 2.21 Å) [GeS₄ tetrahedron, angles 101 to 114°]", "S1": "1 Ge at 2.21 Å, 3 Nd (1 at 2.87 and 2 at 3.53 Å) and 1 Rb at 3.29 Å", "S2": "1 Ge at 2.18 Å, 1 Nd at 2.87 Å and 3 Rb (1 at 3.36 and 2 at 3.50 Å)", "S3": "1 Ge at 2.21 Å, 2 Nd at 2.91 and 2.92 Å and 2 Rb at 3.47 and 3.49 Å"}, "shortest_distances_of_other_pairs_Å": {"Rb–Ge": 3.87}, "lowest_mixture_of_other_formulas": [{"formula": "Rb2Ge2S5", "space_group": "C2/c", "share_of_atoms": 0.643, "formation_energy_eV_per_atom": -0.922, "structure_is_from": "the Materials Project"}, {"formula": "Nd2S3", "space_group": "Pnma", "share_of_atoms": 0.357, "formation_energy_eV_per_atom": -2.419, "structure_is_from": "the Materials Project"}], "energy_above_that_mixture_meV_per_atom": -29}, "notes_on_the_results": {"notes": ["Through its 8 S, Nd shares edges with 4 Nd and 4 Ge, and corners with 2 Nd. Through its 4 S, Ge shares edges with 4 Nd. That count leaves out Rb.", "The relaxed crystal is itself among the listed phases, one from Alexandria.", "No moments survive from a start with parallel spins.", "The band gap is indirect, from Γ to the zone-boundary point k = (0.5, 0, 0). The least direct gap lies at a point near k = (0.4, 0, −0.2). Here k is in the reciprocal axes of the conventional cell."], "on_the_method": {"known_error": "On compounds with a large volume per atom in our tests, it missed measured formation enthalpies by 0.06 eV per atom and volumes by 1.7% on average. Its competing phases and elements may have used any of our builds. Put on one zero, their energies agreed within 0.13 meV per atom in nine of ten, but about one magnetic run in fifty ended in another state."}}, "run_times": {"relaxation_and_ground_state": ["The learned potential PET-OMat, first guess at the structure, which DFT may not use (14 atoms): 15 s on 4 vCPUs (Intel Xeon).", "Our DFT code, r²SCAN+rVV10 single point (14 atoms, 24 k-points, spin-polarised): 31 s on 4 vCPUs (Intel Xeon).", "Our DFT code, r²SCAN+rVV10 single point (14 atoms, 96 k-points): 10 s on 16 vCPUs (Intel Xeon).", "Our DFT code, r²SCAN+rVV10 relaxation (14 atoms, 24 k-points, 6 steps): 20 s on 16 vCPUs (Intel Xeon).", "Our DFT code, r²SCAN+rVV10 single point with band energies, 2 runs (14 atoms, 24 k-points): 3 s (bands at 28 k-points) and 29 s (bands at 75 k-points) on 16 vCPUs.", "Our DFT code, r²SCAN+rVV10 single point with band energies (14 atoms, 24 k-points, bands at 11 k-points): 25 s on 4 vCPUs (Intel Xeon).", "Together these used 21 vCPU-minutes."]}}